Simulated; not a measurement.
{"series": "A film of wurtzite Al₀.₆₇Sc₀.₃₃N (0001), 8 cation planes thick, at the polar bulk's lattice, between Ti-ended TiN(111) electrodes", "what_changes": "the interlayer, one plane thick, at the top face", "about": "These values are gathered from the members' own records, and the series may have further members that aren't given here. A pair of members is compared in the methods that have both. The methods disagree on it if two put it in opposite orders, each by more than any stated margin, and it's otherwise too close to tell if one is within that margin. Signs are counted likewise. A percentage is null where the mean size is within the margin. Agreement between methods doesn't show that they're right.", "quantities": [{"quantity": "the electron barrier at the top electrode, with the polarisation pointing towards it, with HSE06's band edges, in eV", "methods_and_checks": ["Each is a shorted, periodic stack at 0 K, relaxed in r²SCAN+rVV10 in VASP from one domain, with interfaces that the learned potential PET-MAD proposed. The other methods are single points on that structure. The electrodes are strained onto the film, by amounts and in cells that can differ between members. An alloy is one ordered arrangement. A stack with an electrode of pure Fe, Co or Ni has collinear spin, and any other has no spin, even if it's magnetic. A barrier is the distance from the Fermi level to the film's band edge, extrapolated to its outermost cations along the straight line of the electrostatic potential at its middle's atoms, whose slope is the field. In a polar (001) fluorite that line is fitted with a tail from each face, which falls to 31% a plane, so its field is the one that the middle would have without the faces' distortions. The values with HSE06's edges are r²SCAN+rVV10's, moved by HSE06's shift of the edge in the film's bulk, so for one bulk their changes are r²SCAN+rVV10's own. These ideal interfaces miss our marks against measured ones, which are rough, oxidised and full of defects. Our 52 barriers with HSE06's edges are a mean of 0.6 eV (28%) off, counting three that we couldn't calculate as wholly wrong, and their changes between electrodes 0.47 eV (94%), with 71% of signs right. In GaN the Fermi level always came out too near the valence band, by up to 1.2 eV. In our own tests, HSE06 in the whole stack differed from its edges alone by a mean of 0.15 eV, and by up to 0.7 (25%). An electrode twice as thick moved two stacks' barriers by up to 0.07 eV (3%), and Quantum ESPRESSO matched VASP's PBEsol barriers to a mean of 0.01 eV (under 1%). Faces of nearly the same energy can have very different barriers, and the search can miss a lower one. Between HfO₂, Hf₀.₅Zr₀.₅O₂ and ZrO₂ on one electrode, beyond the usual shift between those films, 30% of the barriers differed by over 0.25 eV (14% of their mean), and the worst by 2.5 eV, which can reverse the change on switching. So such a difference may come from the face that was found, and not from the film or electrode."], "members": [{"member": "Al in place of all the outermost cations", "HSE06's edges on r²SCAN+rVV10's line-up": 2.05}, {"member": "Al in place of the metal of the electrode's first plane", "HSE06's edges on r²SCAN+rVV10's line-up": 1.98}, {"member": "Ga in place of all the outermost cations", "note": "The film is reconstructed at the face that the polarisation points towards, which can move a barrier by several tenths of an eV. ", "HSE06's edges on r²SCAN+rVV10's line-up": 0.95}, {"member": "Hf in place of all the outermost cations", "note": "The film is reconstructed at the face that the polarisation points towards, which can move a barrier by several tenths of an eV.", "HSE06's edges on r²SCAN+rVV10's line-up": 1.24}, {"member": "In in place of all the outermost cations", "note": "The film is reconstructed at the face that the polarisation points towards, which can move a barrier by several tenths of an eV. ", "HSE06's edges on r²SCAN+rVV10's line-up": 1.5}, {"member": "Mg in place of all the outermost cations", "note": "The film is reconstructed at the face that the polarisation points towards, which can move a barrier by several tenths of an eV. ", "HSE06's edges on r²SCAN+rVV10's line-up": 1.58}, {"member": "Mo in place of the metal of the electrode's first plane", "note": "It has doubts on a distorted electrode.", "HSE06's edges on r²SCAN+rVV10's line-up": 2.03}, {"member": "Nb in place of the metal of the electrode's first plane", "HSE06's edges on r²SCAN+rVV10's line-up": 1.97}, {"member": "Pt in place of the metal of the electrode's first plane", "note": "It has doubts on a distorted electrode.", "HSE06's edges on r²SCAN+rVV10's line-up": 2.67}, {"member": "Ru in place of the metal of the electrode's first plane", "note": "It has doubts on a distorted electrode.", "HSE06's edges on r²SCAN+rVV10's line-up": 2.1}, {"member": "Sc in place of all the outermost cations", "note": "The film is reconstructed at both faces, which can move a barrier by several tenths of an eV. ", "HSE06's edges on r²SCAN+rVV10's line-up": 1.8}, {"member": "Si in place of all the outermost cations", "note": "The film is reconstructed at the face that the polarisation points towards, which can move a barrier by several tenths of an eV. ", "HSE06's edges on r²SCAN+rVV10's line-up": 2.24}, {"member": "Ta in place of the metal of the electrode's first plane", "note": "It has doubts on a distorted electrode.", "HSE06's edges on r²SCAN+rVV10's line-up": 1.89}, {"member": "W in place of the metal of the electrode's first plane", "note": "It has doubts on a distorted electrode.", "HSE06's edges on r²SCAN+rVV10's line-up": 1.79}, {"member": "Y in place of all the outermost cations", "note": "The film is reconstructed at the face that the polarisation points away from, which can move a barrier by several tenths of an eV. ", "HSE06's edges on r²SCAN+rVV10's line-up": 1.39}, {"member": "no change", "HSE06's edges on r²SCAN+rVV10's line-up": 2.12}]}, {"quantity": "the electron barrier at the top electrode, with the polarisation pointing towards it, in eV", "methods_and_checks": ["Each is a shorted, periodic stack at 0 K, relaxed in r²SCAN+rVV10 in VASP from one domain, with interfaces that the learned potential PET-MAD proposed. The other methods are single points on that structure. The electrodes are strained onto the film, by amounts and in cells that can differ between members. An alloy is one ordered arrangement. A stack with an electrode of pure Fe, Co or Ni has collinear spin, and any other has no spin, even if it's magnetic. A barrier is the distance from the Fermi level to the film's band edge, extrapolated to its outermost cations along the straight line of the electrostatic potential at its middle's atoms, whose slope is the field. In a polar (001) fluorite that line is fitted with a tail from each face, which falls to 31% a plane, so its field is the one that the middle would have without the faces' distortions. These ideal interfaces miss our marks against measured ones, which are rough, oxidised and full of defects. Our 52 barriers with HSE06's edges are a mean of 0.6 eV (28%) off, counting three that we couldn't calculate as wholly wrong, and their changes between electrodes 0.47 eV (94%), with 71% of signs right. In GaN the Fermi level always came out too near the valence band, by up to 1.2 eV. In our own tests, HSE06 in the whole stack differed from its edges alone by a mean of 0.15 eV, and by up to 0.7 (25%). An electrode twice as thick moved two stacks' barriers by up to 0.07 eV (3%), and Quantum ESPRESSO matched VASP's PBEsol barriers to a mean of 0.01 eV (under 1%). Faces of nearly the same energy can have very different barriers, and the search can miss a lower one. Between HfO₂, Hf₀.₅Zr₀.₅O₂ and ZrO₂ on one electrode, beyond the usual shift between those films, 30% of the barriers differed by over 0.25 eV (14% of their mean), and the worst by 2.5 eV, which can reverse the change on switching. So such a difference may come from the face that was found, and not from the film or electrode."], "members": [{"member": "Al in place of all the outermost cations", "r²SCAN+rVV10": 1.71, "PBEsol": 1.39, "LDA": 1.33, "RPBE": 1.52, "TASK": 2.08}, {"member": "Al in place of the metal of the electrode's first plane", "r²SCAN+rVV10": 1.65, "PBEsol": 1.32, "LDA": 1.27, "RPBE": 1.46, "TASK": 2.09}, {"member": "Ga in place of all the outermost cations", "note": "The film is reconstructed at the face that the polarisation points towards, which can move a barrier by several tenths of an eV. ", "r²SCAN+rVV10": 0.61, "RPBE": 0.52}, {"member": "Hf in place of all the outermost cations", "note": "The film is reconstructed at the face that the polarisation points towards, which can move a barrier by several tenths of an eV.", "r²SCAN+rVV10": 0.91, "PBEsol": 0.69, "LDA": 0.65, "TASK": 1.2}, {"member": "In in place of all the outermost cations", "note": "The film is reconstructed at the face that the polarisation points towards, which can move a barrier by several tenths of an eV. ", "r²SCAN+rVV10": 1.16, "PBEsol": 0.86, "LDA": 0.8, "RPBE": 0.98}, {"member": "Mg in place of all the outermost cations", "note": "The film is reconstructed at the face that the polarisation points towards, which can move a barrier by several tenths of an eV. ", "r²SCAN+rVV10": 1.24, "PBEsol": 0.92, "LDA": 0.85, "RPBE": 1.06}, {"member": "Mo in place of the metal of the electrode's first plane", "note": "It has doubts on a distorted electrode.", "r²SCAN+rVV10": 1.69, "PBEsol": 1.4, "LDA": 1.35, "RPBE": 1.52, "TASK": 2.08}, {"member": "Nb in place of the metal of the electrode's first plane", "r²SCAN+rVV10": 1.64, "PBEsol": 1.39, "LDA": 1.34, "RPBE": 1.5, "TASK": 1.98}, {"member": "Pt in place of the metal of the electrode's first plane", "note": "It has doubts on a distorted electrode.", "r²SCAN+rVV10": 2.33, "PBEsol": 1.99, "LDA": 1.94, "RPBE": 2.09, "TASK": 2.79}, {"member": "Ru in place of the metal of the electrode's first plane", "note": "It has doubts on a distorted electrode.", "r²SCAN+rVV10": 1.77, "PBEsol": 1.48, "LDA": 1.43, "RPBE": 1.58, "TASK": 2.16}, {"member": "Sc in place of all the outermost cations", "note": "The film is reconstructed at both faces, which can move a barrier by several tenths of an eV. ", "r²SCAN+rVV10": 1.47, "PBEsol": 1.17, "LDA": 1.11, "RPBE": 1.3, "TASK": 1.81}, {"member": "Si in place of all the outermost cations", "note": "The film is reconstructed at the face that the polarisation points towards, which can move a barrier by several tenths of an eV. ", "r²SCAN+rVV10": 1.9, "PBEsol": 1.59, "LDA": 1.55, "RPBE": 1.71, "TASK": 2.35}, {"member": "Ta in place of the metal of the electrode's first plane", "note": "It has doubts on a distorted electrode.", "r²SCAN+rVV10": 1.56, "PBEsol": 1.33, "LDA": 1.28, "RPBE": 1.43, "TASK": 1.87}, {"member": "W in place of the metal of the electrode's first plane", "note": "It has doubts on a distorted electrode.", "r²SCAN+rVV10": 1.45, "PBEsol": 1.18, "LDA": 1.14, "RPBE": 1.3, "TASK": 1.82}, {"member": "Y in place of all the outermost cations", "note": "The film is reconstructed at the face that the polarisation points away from, which can move a barrier by several tenths of an eV. ", "r²SCAN+rVV10": 1.05, "PBEsol": 0.84, "RPBE": 0.94, "TASK": 1.31}, {"member": "no change", "r²SCAN+rVV10": 1.78, "PBEsol": 1.51, "LDA": 1.45, "RPBE": 1.62, "TASK": 2.12}]}, {"quantity": "the electron barrier at the top electrode, with the polarisation pointing away from it, with HSE06's band edges, in eV", "methods_and_checks": ["Each is a shorted, periodic stack at 0 K, relaxed in r²SCAN+rVV10 in VASP from one domain, with interfaces that the learned potential PET-MAD proposed. The other methods are single points on that structure. The electrodes are strained onto the film, by amounts and in cells that can differ between members. An alloy is one ordered arrangement. A stack with an electrode of pure Fe, Co or Ni has collinear spin, and any other has no spin, even if it's magnetic. A barrier is the distance from the Fermi level to the film's band edge, extrapolated to its outermost cations along the straight line of the electrostatic potential at its middle's atoms, whose slope is the field. In a polar (001) fluorite that line is fitted with a tail from each face, which falls to 31% a plane, so its field is the one that the middle would have without the faces' distortions. The values with HSE06's edges are r²SCAN+rVV10's, moved by HSE06's shift of the edge in the film's bulk, so for one bulk their changes are r²SCAN+rVV10's own. These ideal interfaces miss our marks against measured ones, which are rough, oxidised and full of defects. Our 52 barriers with HSE06's edges are a mean of 0.6 eV (28%) off, counting three that we couldn't calculate as wholly wrong, and their changes between electrodes 0.47 eV (94%), with 71% of signs right. In GaN the Fermi level always came out too near the valence band, by up to 1.2 eV. In our own tests, HSE06 in the whole stack differed from its edges alone by a mean of 0.15 eV, and by up to 0.7 (25%). An electrode twice as thick moved two stacks' barriers by up to 0.07 eV (3%), and Quantum ESPRESSO matched VASP's PBEsol barriers to a mean of 0.01 eV (under 1%). Faces of nearly the same energy can have very different barriers, and the search can miss a lower one. Between HfO₂, Hf₀.₅Zr₀.₅O₂ and ZrO₂ on one electrode, beyond the usual shift between those films, 30% of the barriers differed by over 0.25 eV (14% of their mean), and the worst by 2.5 eV, which can reverse the change on switching. So such a difference may come from the face that was found, and not from the film or electrode."], "members": [{"member": "Al in place of all the outermost cations", "HSE06's edges on r²SCAN+rVV10's line-up": 1.05}, {"member": "Al in place of the metal of the electrode's first plane", "HSE06's edges on r²SCAN+rVV10's line-up": 0.92}, {"member": "Ga in place of all the outermost cations", "note": "The film is reconstructed at the face that the polarisation points towards, which can move a barrier by several tenths of an eV. "}, {"member": "Hf in place of all the outermost cations", "note": "The film is reconstructed at the face that the polarisation points towards, which can move a barrier by several tenths of an eV.", "HSE06's edges on r²SCAN+rVV10's line-up": 1.12}, {"member": "In in place of all the outermost cations", "note": "The film is reconstructed at the face that the polarisation points towards, which can move a barrier by several tenths of an eV. ", "HSE06's edges on r²SCAN+rVV10's line-up": 2.28}, {"member": "Mg in place of all the outermost cations", "note": "The film is reconstructed at the face that the polarisation points towards, which can move a barrier by several tenths of an eV. ", "HSE06's edges on r²SCAN+rVV10's line-up": 1.96}, {"member": "Mo in place of the metal of the electrode's first plane", "note": "It has doubts on a distorted electrode.", "HSE06's edges on r²SCAN+rVV10's line-up": 1.22}, {"member": "Nb in place of the metal of the electrode's first plane", "HSE06's edges on r²SCAN+rVV10's line-up": 1.07}, {"member": "Pt in place of the metal of the electrode's first plane", "note": "It has doubts on a distorted electrode.", "HSE06's edges on r²SCAN+rVV10's line-up": 2.03}, {"member": "Ru in place of the metal of the electrode's first plane", "note": "It has doubts on a distorted electrode.", "HSE06's edges on r²SCAN+rVV10's line-up": 2.03}, {"member": "Sc in place of all the outermost cations", "note": "The film is reconstructed at both faces, which can move a barrier by several tenths of an eV. "}, {"member": "Si in place of all the outermost cations", "note": "The film is reconstructed at the face that the polarisation points towards, which can move a barrier by several tenths of an eV. "}, {"member": "Ta in place of the metal of the electrode's first plane", "note": "It has doubts on a distorted electrode.", "HSE06's edges on r²SCAN+rVV10's line-up": 1.06}, {"member": "W in place of the metal of the electrode's first plane", "note": "It has doubts on a distorted electrode.", "HSE06's edges on r²SCAN+rVV10's line-up": 1.08}, {"member": "Y in place of all the outermost cations", "note": "The film is reconstructed at the face that the polarisation points away from, which can move a barrier by several tenths of an eV. ", "HSE06's edges on r²SCAN+rVV10's line-up": -0.41}, {"member": "no change", "HSE06's edges on r²SCAN+rVV10's line-up": 1.08}]}, {"quantity": "the electron barrier at the top electrode, with the polarisation pointing away from it, in eV", "methods_and_checks": ["Each is a shorted, periodic stack at 0 K, relaxed in r²SCAN+rVV10 in VASP from one domain, with interfaces that the learned potential PET-MAD proposed. The other methods are single points on that structure. The electrodes are strained onto the film, by amounts and in cells that can differ between members. An alloy is one ordered arrangement. A stack with an electrode of pure Fe, Co or Ni has collinear spin, and any other has no spin, even if it's magnetic. A barrier is the distance from the Fermi level to the film's band edge, extrapolated to its outermost cations along the straight line of the electrostatic potential at its middle's atoms, whose slope is the field. In a polar (001) fluorite that line is fitted with a tail from each face, which falls to 31% a plane, so its field is the one that the middle would have without the faces' distortions. These ideal interfaces miss our marks against measured ones, which are rough, oxidised and full of defects. Our 52 barriers with HSE06's edges are a mean of 0.6 eV (28%) off, counting three that we couldn't calculate as wholly wrong, and their changes between electrodes 0.47 eV (94%), with 71% of signs right. In GaN the Fermi level always came out too near the valence band, by up to 1.2 eV. In our own tests, HSE06 in the whole stack differed from its edges alone by a mean of 0.15 eV, and by up to 0.7 (25%). An electrode twice as thick moved two stacks' barriers by up to 0.07 eV (3%), and Quantum ESPRESSO matched VASP's PBEsol barriers to a mean of 0.01 eV (under 1%). Faces of nearly the same energy can have very different barriers, and the search can miss a lower one. Between HfO₂, Hf₀.₅Zr₀.₅O₂ and ZrO₂ on one electrode, beyond the usual shift between those films, 30% of the barriers differed by over 0.25 eV (14% of their mean), and the worst by 2.5 eV, which can reverse the change on switching. So such a difference may come from the face that was found, and not from the film or electrode."], "members": [{"member": "Al in place of all the outermost cations", "PBEsol": 0.5, "LDA": 0.46, "RPBE": 0.6, "TASK": 1.02}, {"member": "Al in place of the metal of the electrode's first plane", "r²SCAN+rVV10": 0.58, "LDA": 0.33, "TASK": 0.91}, {"member": "Ga in place of all the outermost cations", "note": "The film is reconstructed at the face that the polarisation points towards, which can move a barrier by several tenths of an eV. ", "r²SCAN+rVV10": -0.76, "PBEsol": -0.75, "LDA": -0.75, "RPBE": -0.72}, {"member": "Hf in place of all the outermost cations", "note": "The film is reconstructed at the face that the polarisation points towards, which can move a barrier by several tenths of an eV.", "PBEsol": 0.56, "LDA": 0.52, "RPBE": 0.65, "TASK": 1.11}, {"member": "In in place of all the outermost cations", "note": "The film is reconstructed at the face that the polarisation points towards, which can move a barrier by several tenths of an eV. ", "r²SCAN+rVV10": 1.94, "PBEsol": 1.57, "LDA": 1.53, "RPBE": 1.69}, {"member": "Mg in place of all the outermost cations", "note": "The film is reconstructed at the face that the polarisation points towards, which can move a barrier by several tenths of an eV. ", "r²SCAN+rVV10": 1.62, "PBEsol": 1.35, "LDA": 1.32, "RPBE": 1.44, "TASK": 2.01}, {"member": "Mo in place of the metal of the electrode's first plane", "note": "It has doubts on a distorted electrode.", "r²SCAN+rVV10": 0.88, "PBEsol": 0.67, "RPBE": 0.76, "TASK": 1.19}, {"member": "Nb in place of the metal of the electrode's first plane", "PBEsol": 0.54, "LDA": 0.51, "TASK": 1.01}, {"member": "Pt in place of the metal of the electrode's first plane", "note": "It has doubts on a distorted electrode.", "r²SCAN+rVV10": 1.7, "PBEsol": 1.41, "LDA": 1.38, "RPBE": 1.5, "TASK": 2.13}, {"member": "Ru in place of the metal of the electrode's first plane", "note": "It has doubts on a distorted electrode.", "r²SCAN+rVV10": 1.7, "PBEsol": 1.4, "LDA": 1.37, "RPBE": 1.51, "TASK": 2.11}, {"member": "Sc in place of all the outermost cations", "note": "The film is reconstructed at both faces, which can move a barrier by several tenths of an eV. ", "PBEsol": -0.59, "LDA": -0.59, "RPBE": -0.55, "TASK": -0.62}, {"member": "Si in place of all the outermost cations", "note": "The film is reconstructed at the face that the polarisation points towards, which can move a barrier by several tenths of an eV. ", "r²SCAN+rVV10": -0.44, "PBEsol": -0.45, "RPBE": -0.41, "TASK": -0.32}, {"member": "Ta in place of the metal of the electrode's first plane", "note": "It has doubts on a distorted electrode.", "r²SCAN+rVV10": 0.72, "PBEsol": 0.52, "LDA": 0.49, "RPBE": 0.6, "TASK": 1.01}, {"member": "W in place of the metal of the electrode's first plane", "note": "It has doubts on a distorted electrode.", "PBEsol": 0.55, "LDA": 0.52, "RPBE": 0.62, "TASK": 1.03}, {"member": "Y in place of all the outermost cations", "note": "The film is reconstructed at the face that the polarisation points away from, which can move a barrier by several tenths of an eV. ", "r²SCAN+rVV10": -0.75, "LDA": -0.73, "RPBE": -0.68, "TASK": -0.73}, {"member": "no change", "PBEsol": 0.56, "LDA": 0.54, "TASK": 0.99}]}, {"quantity": "the upward polarisation in the film's middle, as a share of the bulk's at the same strain, after relaxing from the upward state", "methods_and_checks": ["Each is a shorted, periodic stack at 0 K, relaxed in r²SCAN+rVV10 in VASP from one domain, with interfaces that the learned potential PET-MAD proposed. The other methods are single points on that structure. The electrodes are strained onto the film, by amounts and in cells that can differ between members. An alloy is one ordered arrangement. A stack with an electrode of pure Fe, Co or Ni has collinear spin, and any other has no spin, even if it's magnetic. The barriers' changes on switching also miss our mark. Eight are a mean of 0.7 eV (130%) from measured ones, which is worse than guessing no change. SrRuO₃'s screening length on BaTiO₃ is 2.1 and 3.4 times two measured ones. An electrode twice as thick moved two stacks' changes by 0.05 eV (14 and 10%). Faces of nearly the same energy can have very different barriers, and the search can miss a lower one. Between HfO₂, Hf₀.₅Zr₀.₅O₂ and ZrO₂ on one electrode, beyond the usual shift between those films, 30% of the barriers differed by over 0.25 eV (14% of their mean), and the worst by 2.5 eV, which can reverse the change on switching. So such a difference may come from the face that was found, and not from the film or electrode."], "members": [{"member": "Al in place of all the outermost cations", "r²SCAN+rVV10": 1.05}, {"member": "Al in place of the metal of the electrode's first plane", "r²SCAN+rVV10": 1.05}, {"member": "Ga in place of all the outermost cations", "note": "The film is reconstructed at the face that the polarisation points towards, which can move a barrier by several tenths of an eV. ", "r²SCAN+rVV10": 0.99}, {"member": "Hf in place of all the outermost cations", "note": "The film is reconstructed at the face that the polarisation points towards, which can move a barrier by several tenths of an eV.", "r²SCAN+rVV10": 1.01}, {"member": "In in place of all the outermost cations", "note": "The film is reconstructed at the face that the polarisation points towards, which can move a barrier by several tenths of an eV. ", "r²SCAN+rVV10": 1.02}, {"member": "Mg in place of all the outermost cations", "note": "The film is reconstructed at the face that the polarisation points towards, which can move a barrier by several tenths of an eV. ", "r²SCAN+rVV10": 1.03}, {"member": "Mo in place of the metal of the electrode's first plane", "note": "It has doubts on a distorted electrode.", "r²SCAN+rVV10": 1.05}, {"member": "Nb in place of the metal of the electrode's first plane", "r²SCAN+rVV10": 1.05}, {"member": "Pt in place of the metal of the electrode's first plane", "note": "It has doubts on a distorted electrode.", "r²SCAN+rVV10": 1.08}, {"member": "Ru in place of the metal of the electrode's first plane", "note": "It has doubts on a distorted electrode.", "r²SCAN+rVV10": 1.05}, {"member": "Sc in place of all the outermost cations", "note": "The film is reconstructed at both faces, which can move a barrier by several tenths of an eV. ", "r²SCAN+rVV10": 1.03}, {"member": "Si in place of all the outermost cations", "note": "The film is reconstructed at the face that the polarisation points towards, which can move a barrier by several tenths of an eV. ", "r²SCAN+rVV10": 1.07}, {"member": "Ta in place of the metal of the electrode's first plane", "note": "It has doubts on a distorted electrode.", "r²SCAN+rVV10": 1.05}, {"member": "W in place of the metal of the electrode's first plane", "note": "It has doubts on a distorted electrode.", "r²SCAN+rVV10": 1.04}, {"member": "Y in place of all the outermost cations", "note": "The film is reconstructed at the face that the polarisation points away from, which can move a barrier by several tenths of an eV. ", "r²SCAN+rVV10": 1.03}, {"member": "no change", "r²SCAN+rVV10": 1.06}]}, {"quantity": "the downward polarisation in the film's middle, as a share of the bulk's at the same strain, after relaxing from the downward state", "methods_and_checks": ["Each is a shorted, periodic stack at 0 K, relaxed in r²SCAN+rVV10 in VASP from one domain, with interfaces that the learned potential PET-MAD proposed. The other methods are single points on that structure. The electrodes are strained onto the film, by amounts and in cells that can differ between members. An alloy is one ordered arrangement. A stack with an electrode of pure Fe, Co or Ni has collinear spin, and any other has no spin, even if it's magnetic. The barriers' changes on switching also miss our mark. Eight are a mean of 0.7 eV (130%) from measured ones, which is worse than guessing no change. SrRuO₃'s screening length on BaTiO₃ is 2.1 and 3.4 times two measured ones. An electrode twice as thick moved two stacks' changes by 0.05 eV (14 and 10%). Faces of nearly the same energy can have very different barriers, and the search can miss a lower one. Between HfO₂, Hf₀.₅Zr₀.₅O₂ and ZrO₂ on one electrode, beyond the usual shift between those films, 30% of the barriers differed by over 0.25 eV (14% of their mean), and the worst by 2.5 eV, which can reverse the change on switching. So such a difference may come from the face that was found, and not from the film or electrode."], "members": [{"member": "Al in place of all the outermost cations", "r²SCAN+rVV10": 1.07}, {"member": "Al in place of the metal of the electrode's first plane", "r²SCAN+rVV10": 1.05}, {"member": "Ga in place of all the outermost cations", "note": "The film is reconstructed at the face that the polarisation points towards, which can move a barrier by several tenths of an eV. ", "r²SCAN+rVV10": 1.13}, {"member": "Hf in place of all the outermost cations", "note": "The film is reconstructed at the face that the polarisation points towards, which can move a barrier by several tenths of an eV.", "r²SCAN+rVV10": 1.06}, {"member": "In in place of all the outermost cations", "note": "The film is reconstructed at the face that the polarisation points towards, which can move a barrier by several tenths of an eV. ", "r²SCAN+rVV10": 0.98}, {"member": "Mg in place of all the outermost cations", "note": "The film is reconstructed at the face that the polarisation points towards, which can move a barrier by several tenths of an eV. ", "r²SCAN+rVV10": 1.01}, {"member": "Mo in place of the metal of the electrode's first plane", "note": "It has doubts on a distorted electrode.", "r²SCAN+rVV10": 1.04}, {"member": "Nb in place of the metal of the electrode's first plane", "r²SCAN+rVV10": 1.05}, {"member": "Pt in place of the metal of the electrode's first plane", "note": "It has doubts on a distorted electrode.", "r²SCAN+rVV10": 1.01}, {"member": "Ru in place of the metal of the electrode's first plane", "note": "It has doubts on a distorted electrode.", "r²SCAN+rVV10": 1.0}, {"member": "Sc in place of all the outermost cations", "note": "The film is reconstructed at both faces, which can move a barrier by several tenths of an eV. ", "r²SCAN+rVV10": 1.12}, {"member": "Si in place of all the outermost cations", "note": "The film is reconstructed at the face that the polarisation points towards, which can move a barrier by several tenths of an eV. ", "r²SCAN+rVV10": 1.11}, {"member": "Ta in place of the metal of the electrode's first plane", "note": "It has doubts on a distorted electrode.", "r²SCAN+rVV10": 1.06}, {"member": "W in place of the metal of the electrode's first plane", "note": "It has doubts on a distorted electrode.", "r²SCAN+rVV10": 1.05}, {"member": "Y in place of all the outermost cations", "note": "The film is reconstructed at the face that the polarisation points away from, which can move a barrier by several tenths of an eV. ", "r²SCAN+rVV10": 1.11}]}, {"quantity": "the top electrode's electron barrier with the polarisation pointing away from it, less that with it pointing towards it, in eV", "methods_and_checks": ["Each is a shorted, periodic stack at 0 K, relaxed in r²SCAN+rVV10 in VASP from one domain, with interfaces that the learned potential PET-MAD proposed. The other methods are single points on that structure. The electrodes are strained onto the film, by amounts and in cells that can differ between members. An alloy is one ordered arrangement. A stack with an electrode of pure Fe, Co or Ni has collinear spin, and any other has no spin, even if it's magnetic. A barrier is the distance from the Fermi level to the film's band edge, extrapolated to its outermost cations along the straight line of the electrostatic potential at its middle's atoms, whose slope is the field. In a polar (001) fluorite that line is fitted with a tail from each face, which falls to 31% a plane, so its field is the one that the middle would have without the faces' distortions. A cubic electrode on a perovskite starts from one registry in both polarities, and otherwise each polarity has its own lowest interfaces. A change in their bonding can outweigh the imperfect screening, and reverse the sign. The barriers' changes on switching also miss our mark. Eight are a mean of 0.7 eV (130%) from measured ones, which is worse than guessing no change. SrRuO₃'s screening length on BaTiO₃ is 2.1 and 3.4 times two measured ones. An electrode twice as thick moved two stacks' changes by 0.05 eV (14 and 10%). Faces of nearly the same energy can have very different barriers, and the search can miss a lower one. Between HfO₂, Hf₀.₅Zr₀.₅O₂ and ZrO₂ on one electrode, beyond the usual shift between those films, 30% of the barriers differed by over 0.25 eV (14% of their mean), and the worst by 2.5 eV, which can reverse the change on switching. So such a difference may come from the face that was found, and not from the film or electrode."], "members": [{"member": "Al in place of all the outermost cations", "r²SCAN+rVV10": -1.0, "PBEsol": -0.89, "LDA": -0.87, "RPBE": -0.92, "TASK": -1.05}, {"member": "Al in place of the metal of the electrode's first plane", "r²SCAN+rVV10": -1.07, "PBEsol": -0.96, "LDA": -0.94, "RPBE": -0.98, "TASK": -1.18}, {"member": "Ga in place of all the outermost cations", "note": "The film is reconstructed at the face that the polarisation points towards, which can move a barrier by several tenths of an eV. ", "r²SCAN+rVV10": -1.37, "PBEsol": -1.17, "LDA": -1.12, "RPBE": -1.24}, {"member": "Hf in place of all the outermost cations", "note": "The film is reconstructed at the face that the polarisation points towards, which can move a barrier by several tenths of an eV."}, {"member": "In in place of all the outermost cations", "note": "The film is reconstructed at the face that the polarisation points towards, which can move a barrier by several tenths of an eV. "}, {"member": "Mg in place of all the outermost cations", "note": "The film is reconstructed at the face that the polarisation points towards, which can move a barrier by several tenths of an eV. "}, {"member": "Mo in place of the metal of the electrode's first plane", "note": "It has doubts on a distorted electrode.", "r²SCAN+rVV10": -0.81, "PBEsol": -0.73, "RPBE": -0.76, "TASK": -0.88}, {"member": "Nb in place of the metal of the electrode's first plane", "r²SCAN+rVV10": -0.9, "PBEsol": -0.85, "LDA": -0.83, "RPBE": -0.87, "TASK": -0.96}, {"member": "Pt in place of the metal of the electrode's first plane", "note": "It has doubts on a distorted electrode.", "PBEsol": -0.58, "LDA": -0.56, "RPBE": -0.59, "TASK": -0.67}, {"member": "Ru in place of the metal of the electrode's first plane", "note": "It has doubts on a distorted electrode.", "LDA": -0.06, "TASK": -0.05}, {"member": "Sc in place of all the outermost cations", "note": "The film is reconstructed at both faces, which can move a barrier by several tenths of an eV. ", "r²SCAN+rVV10": -2.1, "PBEsol": -1.76, "LDA": -1.7, "RPBE": -1.85, "TASK": -2.43}, {"member": "Si in place of all the outermost cations", "note": "The film is reconstructed at the face that the polarisation points towards, which can move a barrier by several tenths of an eV. ", "r²SCAN+rVV10": -2.34, "PBEsol": -2.04, "LDA": -2.02, "RPBE": -2.11, "TASK": -2.67}, {"member": "Ta in place of the metal of the electrode's first plane", "note": "It has doubts on a distorted electrode.", "r²SCAN+rVV10": -0.83, "PBEsol": -0.81, "LDA": -0.8, "RPBE": -0.83, "TASK": -0.87}, {"member": "W in place of the metal of the electrode's first plane", "note": "It has doubts on a distorted electrode.", "LDA": -0.62, "RPBE": -0.67}, {"member": "Y in place of all the outermost cations", "note": "The film is reconstructed at the face that the polarisation points away from, which can move a barrier by several tenths of an eV. ", "r²SCAN+rVV10": -1.8, "PBEsol": -1.55, "LDA": -1.51, "RPBE": -1.62, "TASK": -2.04}, {"member": "no change", "r²SCAN+rVV10": -1.04, "PBEsol": -0.95, "LDA": -0.92, "RPBE": -0.98, "TASK": -1.12}]}, {"quantity": "the top electrode's effective screening length, in Å", "methods_and_checks": ["Each is a shorted, periodic stack at 0 K, relaxed in r²SCAN+rVV10 in VASP from one domain, with interfaces that the learned potential PET-MAD proposed. The other methods are single points on that structure. The electrodes are strained onto the film, by amounts and in cells that can differ between members. An alloy is one ordered arrangement. A stack with an electrode of pure Fe, Co or Ni has collinear spin, and any other has no spin, even if it's magnetic. A barrier is the distance from the Fermi level to the film's band edge, extrapolated to its outermost cations along the straight line of the electrostatic potential at its middle's atoms, whose slope is the field. In a polar (001) fluorite that line is fitted with a tail from each face, which falls to 31% a plane, so its field is the one that the middle would have without the faces' distortions. The effective screening length is ε₀ times the barrier's change on switching, over the displacement field's. A cubic electrode on a perovskite starts from one registry in both polarities, and otherwise each polarity has its own lowest interfaces. A change in their bonding can outweigh the imperfect screening, and reverse the sign. The barriers' changes on switching also miss our mark. Eight are a mean of 0.7 eV (130%) from measured ones, which is worse than guessing no change. SrRuO₃'s screening length on BaTiO₃ is 2.1 and 3.4 times two measured ones. An electrode twice as thick moved two stacks' changes by 0.05 eV (14 and 10%). Faces of nearly the same energy can have very different barriers, and the search can miss a lower one. Between HfO₂, Hf₀.₅Zr₀.₅O₂ and ZrO₂ on one electrode, beyond the usual shift between those films, 30% of the barriers differed by over 0.25 eV (14% of their mean), and the worst by 2.5 eV, which can reverse the change on switching. So such a difference may come from the face that was found, and not from the film or electrode."], "members": [{"member": "Al in place of all the outermost cations", "r²SCAN+rVV10": -0.038}, {"member": "Al in place of the metal of the electrode's first plane", "r²SCAN+rVV10": -0.041}, {"member": "Ga in place of all the outermost cations", "note": "The film is reconstructed at the face that the polarisation points towards, which can move a barrier by several tenths of an eV. ", "r²SCAN+rVV10": -0.052}, {"member": "Hf in place of all the outermost cations", "note": "The film is reconstructed at the face that the polarisation points towards, which can move a barrier by several tenths of an eV."}, {"member": "In in place of all the outermost cations", "note": "The film is reconstructed at the face that the polarisation points towards, which can move a barrier by several tenths of an eV. "}, {"member": "Mg in place of all the outermost cations", "note": "The film is reconstructed at the face that the polarisation points towards, which can move a barrier by several tenths of an eV. "}, {"member": "Mo in place of the metal of the electrode's first plane", "note": "It has doubts on a distorted electrode.", "r²SCAN+rVV10": -0.031}, {"member": "Nb in place of the metal of the electrode's first plane", "r²SCAN+rVV10": -0.035}, {"member": "Pt in place of the metal of the electrode's first plane", "note": "It has doubts on a distorted electrode.", "r²SCAN+rVV10": -0.025}, {"member": "Ru in place of the metal of the electrode's first plane", "note": "It has doubts on a distorted electrode.", "r²SCAN+rVV10": -0.003}, {"member": "Sc in place of all the outermost cations", "note": "The film is reconstructed at both faces, which can move a barrier by several tenths of an eV. ", "r²SCAN+rVV10": -0.078}, {"member": "Si in place of all the outermost cations", "note": "The film is reconstructed at the face that the polarisation points towards, which can move a barrier by several tenths of an eV. ", "r²SCAN+rVV10": -0.086}, {"member": "Ta in place of the metal of the electrode's first plane", "note": "It has doubts on a distorted electrode."}, {"member": "W in place of the metal of the electrode's first plane", "note": "It has doubts on a distorted electrode.", "r²SCAN+rVV10": -0.028}, {"member": "Y in place of all the outermost cations", "note": "The film is reconstructed at the face that the polarisation points away from, which can move a barrier by several tenths of an eV. ", "r²SCAN+rVV10": -0.068}, {"member": "no change"}]}, {"quantity": "the built-in voltage, as the top's electron barrier less the bottom's at no displacement field, in V", "methods_and_checks": ["Each is a shorted, periodic stack at 0 K, relaxed in r²SCAN+rVV10 in VASP from one domain, with interfaces that the learned potential PET-MAD proposed. The other methods are single points on that structure. The electrodes are strained onto the film, by amounts and in cells that can differ between members. An alloy is one ordered arrangement. A stack with an electrode of pure Fe, Co or Ni has collinear spin, and any other has no spin, even if it's magnetic. A barrier is the distance from the Fermi level to the film's band edge, extrapolated to its outermost cations along the straight line of the electrostatic potential at its middle's atoms, whose slope is the field. In a polar (001) fluorite that line is fitted with a tail from each face, which falls to 31% a plane, so its field is the one that the middle would have without the faces' distortions. The four built-in voltages that we checked against measurements were a mean of 1.3 V (about 190%) off, and two had the wrong sign. Faces of nearly the same energy can have very different barriers, and the search can miss a lower one. Between HfO₂, Hf₀.₅Zr₀.₅O₂ and ZrO₂ on one electrode, beyond the usual shift between those films, 30% of the barriers differed by over 0.25 eV (14% of their mean), and the worst by 2.5 eV, which can reverse the change on switching. So such a difference may come from the face that was found, and not from the film or electrode."], "members": [{"member": "Al in place of all the outermost cations"}, {"member": "Al in place of the metal of the electrode's first plane"}, {"member": "Ga in place of all the outermost cations", "note": "The film is reconstructed at the face that the polarisation points towards, which can move a barrier by several tenths of an eV. ", "r²SCAN+rVV10": -1.14, "PBEsol": -1.04, "LDA": -1.05, "RPBE": -1.07}, {"member": "Hf in place of all the outermost cations", "note": "The film is reconstructed at the face that the polarisation points towards, which can move a barrier by several tenths of an eV."}, {"member": "In in place of all the outermost cations", "note": "The film is reconstructed at the face that the polarisation points towards, which can move a barrier by several tenths of an eV. "}, {"member": "Mg in place of all the outermost cations", "note": "The film is reconstructed at the face that the polarisation points towards, which can move a barrier by several tenths of an eV. "}, {"member": "Mo in place of the metal of the electrode's first plane", "note": "It has doubts on a distorted electrode.", "TASK": 0.14}, {"member": "Nb in place of the metal of the electrode's first plane", "RPBE": -0.03}, {"member": "Pt in place of the metal of the electrode's first plane", "note": "It has doubts on a distorted electrode.", "r²SCAN+rVV10": 0.76, "RPBE": 0.7, "TASK": 0.88}, {"member": "Ru in place of the metal of the electrode's first plane", "note": "It has doubts on a distorted electrode.", "r²SCAN+rVV10": 0.55, "PBEsol": 0.5, "LDA": 0.5, "RPBE": 0.51}, {"member": "Sc in place of all the outermost cations", "note": "The film is reconstructed at both faces, which can move a barrier by several tenths of an eV. "}, {"member": "Si in place of all the outermost cations", "note": "The film is reconstructed at the face that the polarisation points towards, which can move a barrier by several tenths of an eV. ", "r²SCAN+rVV10": -0.48, "PBEsol": -0.44, "LDA": -0.43, "RPBE": -0.45, "TASK": -0.48}, {"member": "Ta in place of the metal of the electrode's first plane", "note": "It has doubts on a distorted electrode.", "r²SCAN+rVV10": -0.06, "PBEsol": -0.05, "RPBE": -0.05, "TASK": -0.05}, {"member": "W in place of the metal of the electrode's first plane", "note": "It has doubts on a distorted electrode."}, {"member": "Y in place of all the outermost cations", "note": "The film is reconstructed at the face that the polarisation points away from, which can move a barrier by several tenths of an eV. ", "r²SCAN+rVV10": -1.08, "PBEsol": -0.97, "LDA": -0.97, "RPBE": -0.99, "TASK": -1.21}]}, {"quantity": "the energy polarised upwards less downwards, in J/m²", "methods_and_checks": ["Each is a shorted, periodic stack at 0 K, relaxed in r²SCAN+rVV10 in VASP from one domain, with interfaces that the learned potential PET-MAD proposed. The other methods are single points on that structure. The electrodes are strained onto the film, by amounts and in cells that can differ between members. An alloy is one ordered arrangement. A stack with an electrode of pure Fe, Co or Ni has collinear spin, and any other has no spin, even if it's magnetic. These energies have no measured values to be checked against. Faces of nearly the same energy can have very different barriers, and the search can miss a lower one. Between HfO₂, Hf₀.₅Zr₀.₅O₂ and ZrO₂ on one electrode, beyond the usual shift between those films, 30% of the barriers differed by over 0.25 eV (14% of their mean), and the worst by 2.5 eV, which can reverse the change on switching. So such a difference may come from the face that was found, and not from the film or electrode."], "members": [{"member": "Al in place of all the outermost cations", "r²SCAN+rVV10": 0.23, "PBEsol": 0.14, "RPBE": 0.14}, {"member": "Al in place of the metal of the electrode's first plane", "r²SCAN+rVV10": -1.12, "PBEsol": -1.26, "LDA": -1.32, "RPBE": -1.26}, {"member": "Ga in place of all the outermost cations", "note": "The film is reconstructed at the face that the polarisation points towards, which can move a barrier by several tenths of an eV. ", "r²SCAN+rVV10": -1.41, "PBEsol": -1.46, "LDA": -1.63, "RPBE": -1.22}, {"member": "Hf in place of all the outermost cations", "note": "The film is reconstructed at the face that the polarisation points towards, which can move a barrier by several tenths of an eV.", "r²SCAN+rVV10": -0.82, "PBEsol": -0.75, "LDA": -0.81}, {"member": "In in place of all the outermost cations", "note": "The film is reconstructed at the face that the polarisation points towards, which can move a barrier by several tenths of an eV. ", "r²SCAN+rVV10": -1.8, "PBEsol": -2.1, "LDA": -2.33, "RPBE": -1.48}, {"member": "Mg in place of all the outermost cations", "note": "The film is reconstructed at the face that the polarisation points towards, which can move a barrier by several tenths of an eV. ", "r²SCAN+rVV10": 0.49, "PBEsol": 0.11, "RPBE": 0.55}, {"member": "Mo in place of the metal of the electrode's first plane", "note": "It has doubts on a distorted electrode.", "r²SCAN+rVV10": -0.55, "PBEsol": -0.53, "LDA": -0.62, "RPBE": -0.44}, {"member": "Nb in place of the metal of the electrode's first plane", "r²SCAN+rVV10": -0.29, "PBEsol": -0.26, "RPBE": -0.31}, {"member": "Pt in place of the metal of the electrode's first plane", "note": "It has doubts on a distorted electrode.", "r²SCAN+rVV10": -1.94, "PBEsol": -1.88, "LDA": -1.88, "RPBE": -2.04}, {"member": "Ru in place of the metal of the electrode's first plane", "note": "It has doubts on a distorted electrode.", "r²SCAN+rVV10": -1.83, "PBEsol": -1.98, "LDA": -2.14, "RPBE": -1.58}, {"member": "Sc in place of all the outermost cations", "note": "The film is reconstructed at both faces, which can move a barrier by several tenths of an eV. ", "r²SCAN+rVV10": 0.46, "PBEsol": 0.49, "LDA": 0.43, "RPBE": 0.51}, {"member": "Si in place of all the outermost cations", "note": "The film is reconstructed at the face that the polarisation points towards, which can move a barrier by several tenths of an eV. ", "r²SCAN+rVV10": -1.13, "PBEsol": -1.24, "LDA": -1.28, "RPBE": -1.14}, {"member": "Ta in place of the metal of the electrode's first plane", "note": "It has doubts on a distorted electrode.", "r²SCAN+rVV10": -0.83, "PBEsol": -0.76, "LDA": -0.82}, {"member": "W in place of the metal of the electrode's first plane", "note": "It has doubts on a distorted electrode.", "r²SCAN+rVV10": -1.03, "PBEsol": -0.96, "LDA": -1.01, "RPBE": -0.97}, {"member": "Y in place of all the outermost cations", "note": "The film is reconstructed at the face that the polarisation points away from, which can move a barrier by several tenths of an eV. ", "r²SCAN+rVV10": 0.44, "PBEsol": 0.44, "LDA": 0.32, "RPBE": 0.62}]}]}